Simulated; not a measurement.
{"formula": "Rb2VCl6", "space_group": "Immm", "property": "magnetic ground state among collinear orders", "method": {"name": "r²SCAN+U+rVV10 (U = 1 eV on V)", "program": "dft", "known_error": "On oxides and halides with a U in our tests, it told rightly whether a magnet has a net moment or is an antiferromagnet in 158 of 184, missed measured ordered moments by 0.3 μB on average, and gave an order to 10 of 11 that really have none. Its competing phases and elements may have used any of our builds. Put on one zero, their energies agreed within 0.13 meV per atom in nine of ten, but about one magnetic run in fifty ended in another state."}, "notes": ["The moments are spins alone, and a site's is that within a sphere whose radius is about 0.4 of its atom's shortest bond.", "In our tests on five chlorides and bromides, the gap in r²SCAN with a U was up to 1.5 eV too narrow.", "A U can give moments to a compound with one d electron that really has none, as it does the metal SrVO₃, and VO₂, whose ions really pair.", "With a U, an order of the d orbitals can distort a crystal far more than it really does."], "caution": "Some of these results are doubtful; see the notes after them.", "structure": {"cell": {"a": 6.854, "b": 6.891, "c": 9.959}, "sites": [["Rb", "4i", 0, 0, 0.2503], ["V", "2b", 0, 0.5, 0.5], ["Cl", "4j", 0.5, 0, 0.2346], ["Cl", "8n", 0.2629, 0.238, 0]], "relaxed_in": "r²SCAN+U+rVV10 (U = 1 eV on V)", "starting_structure": "a guess, made by putting other elements into another crystal's structure, and relaxing or resizing it with learned potentials"}, "values": {"magnetic_order": "ferromagnetic", "kind_of_order_is_decided_in_this_method": false, "net_moment_μB_per_formula_unit": 1.0, "magnetisation_T": 0.05, "site_moments_μB": {"V": 0.97}, "list_of_orders": [{"order": "parallel spins", "energy_meV_per_magnetic_atom": 0}, {"order": "spins opposed in all of the V–V pairs at 6.85 Å, all at 6.89 Å and half at 6.96 Å", "energy_meV_per_magnetic_atom": 0.3}, {"order": "spins opposed in all of the V–V pairs at 6.85 Å, none at 6.89 Å and half at 6.96 Å", "energy_meV_per_magnetic_atom": 0.3}, {"order": "spins opposed in none of the V–V pairs at 6.85 Å, all at 6.89 Å and half at 6.96 Å", "energy_meV_per_magnetic_atom": 0.4}]}, "ground_state": {"method": "r²SCAN+U+rVV10", "program": "dft", "energy_above_hull_meV_per_atom": 0}, "notes_on_the_results": {"notes": ["By their coarse meshes of k-points, the list's energies can be several meV off.", "The lowest orders that were compared lie within 1 meV per magnetic atom of each other, so in this method the crystal would order only below about 10 K, if at all, unless other pairs of spins couple more strongly.", "The crystal's structure is within 0.1 Å of space group I4/mmm.", "The crystal's relaxation began in space group I4/mmm with 9 atoms in the primitive cell, and didn't keep that symmetry.", "The magnetic order is undecided, since the lowest states are too close to rank with confidence. One of them has opposed spins and no net moment, and the values are for another.", "This is the lowest state found from six collinear starts. The list's distances and energies, per V, are from rougher runs with fewer k-points, on the structure relaxed from parallel spins. With the full k-points, and relaxed only where that promised a gain, the best other state lies 0.3 meV per V higher. The gap depends on the order: in r²SCAN+U+rVV10 and on the same k-points, another state, with opposed spins and no net moment, has a gap that is 0.26 eV wider. The list leaves out further states, from +0.8 up.", "The electrons with a U may settle in several states, and this is the lowest that a search found in this cell. The orbitals with a U have less symmetry than the starting structure, and the atoms were free to follow."]}}